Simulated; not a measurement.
{"material": "AuGa₂ on CdZnTe₂(001)", "family": "semiconductors under one contact", "design": {"semiconductor": "CdZnTe2", "face": "(001)", "contact": "AuGa2"}, "name": "AuGa₂ on CdZnTe₂(001)", "semiconductor": "CdZnTe2", "semiconductor_face": "(001)", "contact": "AuGa2", "contact_structure": "fluorite type", "contact_space_group": "Fm-3m", "spin": "none, so any magnetic order is left out", "terminating_element": null, "segregated_element": null, "method": "Periodic cells of alternating semiconductor and contact, each with two interfaces and its own orientation of the contact, which takes the strain. The learned potential PET-MAD chose each cell's endings and arrangement. Our DFT code then relaxed all but the semiconductor's middle in r²SCAN (PAW, 480 eV). A barrier joins r²SCAN's Fermi level to the bulk's HSE06 band edges through the electrostatic potential in that middle, with spin–orbit coupling in the valence edge. It and the interface energy are means of the cell's two interfaces. The interface energy is against the bulk semiconductor and the strained contact, whose strain energy is the learned potential's, at the chemical potentials given, which are in the middle of any range that is left free, and against the pure element for any added atoms. That with no reservoir has each cell at the potentials that favour it least, of those that the two crystals allow with the difference between the two mixed elements held as given. A relaxation has settled once its forces are under 0.12 eV/Å and the next step promises under 0.03 eV, or once they are under 0.35 eV/Å and two steps have gained under 0.03 eV.", "check_against_measurements": {"summary": "The calculated electron barriers were compared with 84 published values, for cleanly laid metals and a few silicides on 16 semiconductors, and their difference between two semiconductors under one contact was 0.42 eV off (root mean square), or 0.38 eV without two partly finished cases. Diamond, SiC, GaN and ZnO were then set aside, as their barriers had been 0.6 to 1.2 eV off in separate checks of changing the contact, and on the other eleven it was 0.30 eV off, against 0.58 eV for predicting none, with barriers that were 0.16 eV too low on average, and nearly 0.4 eV on ZnS, ZnTe and CdTe. The difference between two contacts on one III–V crystal was worse than predicting none, and so was that between two nitrides or other such compounds on Si or Ge. On Ge, counting a later comparison, six of the seven contacts that were calculated under 0.35 eV measure 0.49 to 0.60. The ordered alloys, InAs, GaSb, AlSb, AlP, BP, BAs, BeTe, CdSe, the polar faces of CdS, compound contacts on any of these but Si and Ge, hole barriers, interface energies and the effect of changing the face are unchecked.", "properties": {"electron barrier": {"bar": "missed, with an error in a change of 0.42 eV, against a bar of 0.40 and 1.50 for predicting no change, once two partly finished cases are counted", "least_change_taken_as_resolved": "0.45 eV"}}, "failed": {"a barrier's change between two contacts on one III–V crystal": "an error in a change of 0.22 eV, against a bar of 0.40 and 0.17 for predicting no change", "a barrier's change between two nitrides or other such compounds on Si or Ge": "an error in a change of 0.36 eV, against a bar of 0.40 and 0.26 for predicting no change"}}, "notes": ["every interface is clean and at 0 K; the search lets the outer 3 to 4 Å of each crystal mix, which for a reactive metal can take up most or all of the contact, as that may be only 11 Å thick", "the search is short and can miss the lowest arrangement, and the barriers have no image lowering or band bending", "the k-mesh is shifted to leave out the zone's centre, so states at a band's very edge aren't sampled; a negative barrier means that the Fermi level lies in the band, and its size is rough", "VASP supplied the band edges' small steps from the k-mesh to the true extrema, and the spin–orbit shift", "the two mixed elements' chemical potentials differ as the energies of formation of CdTe and ZnTe do, or as nearly as the contact allows", "CdZnTe₂ is an ordered crystal, which stands for the alloy with equal parts", "a parent compound's calculated gap is 0.2 to 0.4 eV too narrow, so this crystal's is probably narrower than the real alloy's"], "caution": "Some of these results are doubtful; see the notes after them.", "electron_barrier_eV": 0.57, "hole_barrier_eV": 0.91, "hse06_band_gap_eV": 1.48, "interface_energy_J_per_m2": 0.56, "interface_energy_with_no_reservoir_J_per_m2": 0.85, "values_are": "means over the cells", "cells_without_a_result": 0, "barrier_standard_error_eV": 0.16, "barrier_standard_error_is": "from these cells' scatter", "chemical_potentials_against_the_elements_eV": {"Cd": -0.56, "Zn": -0.56, "Te": -0.56, "Au": -0.34, "Ga": -0.17}, "cells": [{"contact_face": "(100)", "contact_strains_percent": [3.6, 3.6], "area_angstrom2": 39.9, "formula": "Au10Cd8Ga16Te18Zn8", "electron_barrier_eV": 0.73, "hole_barrier_eV": 0.75, "interface_energy_J_per_m2": 0.47, "k_mesh": [4, 4, 1], "largest_force_eV_per_angstrom": 0.04, "relaxation_settled": true, "thickest_mixed_layer_angstrom": 0.0, "contact_atoms": 26, "contact_atoms_over_3.6_angstrom_from_the_semiconductors": 18, "structure_from_the_learned_potential": {"lattice_angstrom": [[4.468, 4.468, 0.0], [-4.468, 4.468, 0.0], [-2.218, 2.225, 40.408]], "species": ["Au", "Au", "Ga", "Ga", "Ga", "Ga", "Au", "Au", "Te", "Te", "Cd", "Cd", "Te", "Te", "Zn", "Zn", "Te", "Te", "Cd", "Cd", "Te", "Te", "Zn", "Zn", "Te", "Te", "Cd", "Cd", "Te", "Te", "Zn", "Zn", "Te", "Te", "Cd", "Cd", "Te", "Te", "Zn", "Zn", "Te", "Te", "Au", "Au", "Ga", "Ga", "Ga", "Ga", "Au", "Au", "Ga", "Ga", "Ga", "Ga", "Au", "Au", "Ga", "Ga", "Ga", "Ga"], "cartesian_positions_angstrom": [[2.219, 2.242, -17.319], [-2.248, 2.242, -17.319], [-2.253, 4.477, -15.91], [2.215, 4.477, -15.91], [-0.017, 2.245, -15.834], [-0.017, 6.712, -15.834], [4.45, 4.477, -14.503], [-0.018, 4.477, -14.503], [-2.249, 4.479, -12.756], [2.219, 4.477, -12.756], [-2.228, 6.714, -11.031], [-2.228, 2.246, -11.032], [0.004, 6.702, -9.314], [0.002, 2.234, -9.314], [0.001, -0.0, -7.841], [0.001, 4.467, -7.841], [2.234, 4.468, -6.376], [-2.234, 4.468, -6.376], [2.234, 2.234, -4.653], [2.234, 6.702, -4.653], [0.0, 6.702, -2.929], [0.0, 2.234, -2.929], [0.0, 0.0, -1.464], [0.0, 4.468, -1.464], [2.234, 4.468, 0.0], [-2.234, 4.468, 0.0], [2.234, 2.234, 1.724], [2.234, 6.702, 1.724], [0.0, 6.702, 3.447], [0.0, 2.234, 3.447], [0.0, 0.0, 4.912], [0.0, 4.468, 4.912], [2.234, 4.468, 6.376], [-2.234, 4.468, 6.376], [2.244, 2.234, 8.092], [2.243, 6.702, 8.09], [0.005, 2.224, 9.828], [0.009, 6.698, 9.829], [0.008, 4.46, 11.267], [0.007, 8.929, 11.273], [-2.223, 4.457, 12.74], [2.237, 4.462, 12.74], [-2.243, 6.695, 14.495], [2.225, 6.695, 14.497], [-0.009, 6.698, 15.831], [-0.008, 2.23, 15.831], [-2.238, 4.462, 15.91], [2.23, 4.461, 15.909], [-0.004, 4.461, 17.326], [-0.004, 8.928, 17.326], [-2.239, 4.465, 18.804], [-0.001, 2.227, 18.736], [2.229, 4.465, 18.804], [-0.001, 6.695, 18.736], [-2.234, 6.698, 20.206], [2.234, 6.698, 20.206], [-0.0, 6.702, 21.61], [2.235, 4.466, 21.672], [-0.001, 2.234, 21.61], [-2.233, 4.466, 21.672]]}, "structure_relaxed_in_r2scan": {"lattice_angstrom": [[4.468, 4.468, 0.0], [-4.468, 4.468, 0.0], [-2.227, 2.223, 40.425]], "species": ["Au", "Au", "Ga", "Ga", "Ga", "Ga", "Au", "Au", "Te", "Te", "Cd", "Cd", "Te", "Te", "Zn", "Zn", "Te", "Te", "Cd", "Cd", "Te", "Te", "Zn", "Zn", "Te", "Te", "Cd", "Cd", "Te", "Te", "Zn", "Zn", "Te", "Te", "Cd", "Cd", "Te", "Te", "Zn", "Zn", "Te", "Te", "Au", "Au", "Ga", "Ga", "Ga", "Ga", "Au", "Au", "Ga", "Ga", "Ga", "Ga", "Au", "Au", "Ga", "Ga", "Ga", "Ga"], "cartesian_positions_angstrom": [[2.224, 2.238, -17.311], [-2.244, 2.238, -17.311], [-2.245, 4.472, -15.919], [2.223, 4.472, -15.919], [-0.011, 2.237, -15.682], [-0.011, 6.705, -15.682], [4.457, 4.471, -14.473], [-0.011, 4.471, -14.473], [-2.244, 4.47, -12.758], [2.224, 4.47, -12.758], [-2.234, 6.704, -11.036], [-2.234, 2.236, -11.036], [-0.002, 6.702, -9.303], [-0.001, 2.235, -9.303], [-0.0, 0.0, -7.84], [-0.0, 4.468, -7.84], [2.234, 4.468, -6.376], [-2.234, 4.468, -6.376], [2.234, 2.234, -4.653], [2.234, 6.702, -4.653], [0.0, 6.702, -2.929], [0.0, 2.234, -2.929], [0.0, 0.0, -1.464], [0.0, 4.468, -1.464], [2.234, 4.468, 0.0], [-2.234, 4.468, 0.0], [2.234, 2.234, 1.724], [2.234, 6.702, 1.724], [0.0, 6.702, 3.447], [0.0, 2.234, 3.447], [0.0, 0.0, 4.912], [0.0, 4.468, 4.912], [2.234, 4.468, 6.376], [-2.234, 4.468, 6.376], [2.233, 2.234, 8.102], [2.233, 6.702, 8.101], [-0.002, 2.23, 9.829], [-0.001, 6.698, 9.829], [-0.002, 4.463, 11.29], [-0.002, 8.931, 11.29], [-2.236, 4.46, 12.745], [2.232, 4.461, 12.745], [-2.237, 6.694, 14.462], [2.231, 6.694, 14.462], [-0.003, 6.694, 15.678], [-0.003, 2.226, 15.678], [-2.238, 4.46, 15.909], [2.23, 4.46, 15.909], [-0.004, 4.46, 17.301], [-0.004, 8.928, 17.301], [-2.238, 4.46, 18.837], [-0.004, 2.226, 18.673], [2.23, 4.46, 18.837], [-0.004, 6.694, 18.673], [-2.238, 6.694, 20.208], [2.23, 6.694, 20.208], [-0.004, 6.694, 21.577], [2.23, 4.46, 21.743], [-0.004, 2.227, 21.577], [-2.238, 4.46, 21.743]]}}, {"contact_face": "(110)", "contact_strains_percent": [3.6, -2.3], "area_angstrom2": 79.8, "formula": "Au21Cd16Ga42Te36Zn16", "electron_barrier_eV": 0.41, "hole_barrier_eV": 1.07, "interface_energy_J_per_m2": 0.65, "k_mesh": [4, 2, 1], "largest_force_eV_per_angstrom": 0.044, "relaxation_settled": true, "thickest_mixed_layer_angstrom": 0.0, "contact_atoms": 63, "contact_atoms_over_3.6_angstrom_from_the_semiconductors": 45, "structure_from_the_learned_potential": {"lattice_angstrom": [[4.468, 4.468, 0.0], [-8.936, 8.936, 0.0], [-5.238, 0.743, 42.604]], "species": ["Ga", "Ga", "Ga", "Ga", "Au", "Ga", "Au", "Ga", "Au", "Ga", "Ga", "Au", "Au", "Ga", "Ga", "Au", "Ga", "Ga", "Te", "Te", "Te", "Te", "Cd", "Cd", "Cd", "Cd", "Te", "Te", "Te", "Te", "Zn", "Zn", "Zn", "Zn", "Te", "Te", "Te", "Te", "Cd", "Cd", "Cd", "Cd", "Te", "Te", "Te", "Te", "Zn", "Zn", "Zn", "Zn", "Te", "Te", "Te", "Te", "Cd", "Cd", "Cd", "Cd", "Te", "Te", "Te", "Te", "Zn", "Zn", "Zn", "Zn", "Te", "Te", "Te", "Te", "Cd", "Cd", "Cd", "Cd", "Te", "Te", "Te", "Te", "Zn", "Zn", "Zn", "Zn", "Te", "Te", "Te", "Te", "Ga", "Ga", "Au", "Ga", "Ga", "Au", "Au", "Ga", "Ga", "Au", "Ga", "Ga", "Au", "Au", "Ga", "Ga", "Ga", "Ga", "Au", "Au", "Au", "Ga", "Ga", "Ga", "Ga", "Ga", "Ga", "Au", "Au", "Au", "Ga", "Ga", "Ga", "Ga", "Ga", "Ga", "Au", "Au", "Au", "Ga", "Ga", "Ga", "Ga", "Ga", "Ga"], "cartesian_positions_angstrom": [[0.289, 6.217, -17.331], [-4.77, 7.193, -17.36], [-2.506, 9.364, -17.137], [-1.95, 4.075, -17.115], [0.707, 3.689, -16.891], [3.276, 3.457, -16.826], [-5.158, 9.719, -16.894], [-7.729, 9.946, -16.83], [-2.238, 6.72, -17.097], [-3.73, 11.039, -15.18], [-0.725, 2.375, -15.176], [1.217, 7.242, -15.159], [-5.672, 6.168, -15.177], [-1.183, 7.974, -15.051], [-3.272, 5.447, -15.053], [-4.462, 13.409, -14.705], [-5.046, 8.545, -14.482], [0.581, 4.859, -14.47], [-2.691, 8.813, -12.866], [-1.781, 4.606, -12.861], [-6.93, 9.041, -12.67], [2.473, 4.38, -12.664], [-2.173, 2.258, -11.12], [-2.289, 11.166, -11.124], [-6.699, 11.178, -10.87], [-2.233, 6.711, -10.973], [-4.524, 6.661, -9.355], [0.057, 6.745, -9.355], [-0.038, 2.264, -9.257], [-4.425, 11.141, -9.258], [0.001, 8.936, -7.827], [-4.47, 8.89, -7.829], [0.002, 0.0, -7.817], [0.005, 4.514, -7.829], [-2.234, 8.936, -6.376], [-6.702, 8.936, -6.376], [2.234, 4.468, -6.376], [-2.234, 4.468, -6.376], [-2.234, 6.702, -4.653], [-6.702, 6.702, -4.653], [2.234, 2.234, -4.653], [2.234, 6.702, -4.653], [0.0, 6.702, -2.929], [-4.468, 6.702, -2.929], [-4.468, 11.169, -2.929], [0.0, 2.234, -2.929], [0.0, 8.936, -1.464], [-4.468, 8.936, -1.464], [0.0, 0.0, -1.464], [0.0, 4.468, -1.464], [-2.234, 8.936, 0.0], [-6.702, 8.936, 0.0], [2.234, 4.468, 0.0], [-2.234, 4.468, 0.0], [-2.234, 6.702, 1.724], [-6.702, 6.702, 1.724], [2.234, 2.234, 1.724], [2.234, 6.702, 1.724], [0.0, 6.702, 3.447], [-4.468, 6.702, 3.447], [-4.468, 11.169, 3.447], [0.0, 2.234, 3.447], [0.0, 8.936, 4.912], [-4.468, 8.936, 4.912], [0.0, 0.0, 4.912], [0.0, 4.468, 4.912], [-2.234, 8.936, 6.376], [-6.702, 8.936, 6.376], [2.234, 4.468, 6.376], [-2.234, 4.468, 6.376], [-2.224, 6.702, 8.071], [-6.597, 6.705, 8.088], [2.24, 2.234, 8.078], [2.147, 6.699, 8.087], [-0.044, 2.241, 9.764], [-4.414, 11.147, 9.761], [-0.062, 6.639, 9.9], [-4.388, 6.741, 9.899], [0.009, 8.922, 11.253], [-4.462, 13.394, 11.152], [0.038, 4.376, 11.348], [-4.485, 9.005, 11.345], [-6.786, 9.145, 12.68], [2.333, 4.248, 12.693], [-2.334, 4.067, 12.855], [-2.118, 9.317, 12.839], [1.85, 6.164, 14.493], [-6.337, 7.226, 14.481], [2.229, 2.226, 14.717], [-1.285, 7.882, 15.062], [-3.195, 5.512, 15.073], [-0.522, 5.493, 15.195], [-3.957, 7.905, 15.183], [-0.137, 2.96, 15.209], [-4.331, 10.445, 15.192], [-0.002, 8.92, 17.107], [-7.721, 9.971, 16.842], [3.226, 3.43, 16.844], [-3.033, 11.868, 16.934], [-1.459, 1.534, 16.928], [-1.818, 4.192, 17.149], [-2.651, 9.211, 17.129], [0.481, 6.392, 17.38], [-4.974, 6.98, 17.349], [-3.732, 8.2, 19.264], [-6.74, 11.188, 19.003], [-0.747, 5.174, 19.313], [-3.354, 5.545, 19.293], [-6.399, 8.594, 19.107], [-0.403, 2.56, 19.143], [1.921, 4.847, 19.151], [-1.119, 7.825, 19.291], [-4.15, 10.816, 19.106], [-3.029, 11.945, 21.212], [2.957, 5.956, 21.316], [0.017, 8.897, 21.414], [-2.58, 9.347, 21.312], [3.284, 3.339, 21.205], [0.338, 6.276, 21.424], [-1.834, 4.098, 21.438], [-4.882, 7.044, 21.313], [-7.836, 10.092, 21.188], [-6.763, 11.186, 23.308], [-0.747, 5.19, 23.627], [-3.726, 8.195, 23.359], [-6.381, 8.581, 23.327], [-0.443, 2.59, 23.491], [-3.344, 5.528, 23.521], [-1.108, 7.785, 23.528], [-4.11, 10.806, 23.33], [1.85, 4.916, 23.48]]}, "structure_relaxed_in_r2scan": {"lattice_angstrom": [[4.468, 4.468, 0.0], [-8.936, 8.936, 0.0], [-5.238, 0.751, 42.603]], "species": ["Ga", "Ga", "Ga", "Ga", "Au", "Ga", "Au", "Ga", "Au", "Ga", "Ga", "Au", "Au", "Ga", "Ga", "Au", "Ga", "Ga", "Te", "Te", "Te", "Te", "Cd", "Cd", "Cd", "Cd", "Te", "Te", "Te", "Te", "Zn", "Zn", "Zn", "Zn", "Te", "Te", "Te", "Te", "Cd", "Cd", "Cd", "Cd", "Te", "Te", "Te", "Te", "Zn", "Zn", "Zn", "Zn", "Te", "Te", "Te", "Te", "Cd", "Cd", "Cd", "Cd", "Te", "Te", "Te", "Te", "Zn", "Zn", "Zn", "Zn", "Te", "Te", "Te", "Te", "Cd", "Cd", "Cd", "Cd", "Te", "Te", "Te", "Te", "Zn", "Zn", "Zn", "Zn", "Te", "Te", "Te", "Te", "Ga", "Ga", "Au", "Ga", "Ga", "Au", "Au", "Ga", "Ga", "Au", "Ga", "Ga", "Au", "Au", "Ga", "Ga", "Ga", "Ga", "Au", "Au", "Au", "Ga", "Ga", "Ga", "Ga", "Ga", "Ga", "Au", "Au", "Au", "Ga", "Ga", "Ga", "Ga", "Ga", "Ga", "Au", "Au", "Au", "Ga", "Ga", "Ga", "Ga", "Ga", "Ga"], "cartesian_positions_angstrom": [[0.304, 6.23, -17.3], [-4.763, 7.17, -17.333], [-2.508, 9.346, -17.122], [-1.954, 4.067, -17.087], [0.725, 3.698, -16.885], [3.29, 3.437, -16.843], [-5.19, 9.7, -16.932], [-7.749, 9.95, -16.855], [-2.226, 6.708, -17.135], [-3.746, 11.01, -15.197], [-0.727, 2.388, -15.18], [1.206, 7.261, -15.106], [-5.679, 6.159, -15.135], [-1.204, 7.957, -15.072], [-3.267, 5.462, -15.075], [-4.467, 13.403, -14.756], [-5.063, 8.548, -14.483], [0.604, 4.872, -14.465], [-2.674, 8.843, -12.87], [-1.783, 4.578, -12.868], [-6.946, 9.039, -12.654], [2.483, 4.378, -12.642], [-2.171, 2.254, -11.131], [-2.289, 11.165, -11.137], [-6.701, 11.172, -10.863], [-2.226, 6.71, -11.006], [-4.516, 6.666, -9.359], [0.056, 6.744, -9.354], [-0.042, 2.266, -9.245], [-4.42, 11.14, -9.25], [0.0, 8.939, -7.843], [-4.47, 8.889, -7.842], [0.0, -0.0, -7.829], [0.004, 4.517, -7.841], [-2.234, 8.936, -6.376], [-6.702, 8.936, -6.376], [2.234, 4.468, -6.376], [-2.234, 4.468, -6.376], [-2.234, 6.702, -4.653], [-6.702, 6.702, -4.653], [2.234, 2.234, -4.653], [2.234, 6.702, -4.653], [0.0, 6.702, -2.929], [-4.468, 6.702, -2.929], [-4.468, 11.169, -2.929], [0.0, 2.234, -2.929], [0.0, 8.936, -1.464], [-4.468, 8.936, -1.464], [0.0, 0.0, -1.464], [0.0, 4.468, -1.464], [-2.234, 8.936, 0.0], [-6.702, 8.936, 0.0], [2.234, 4.468, 0.0], [-2.234, 4.468, 0.0], [-2.234, 6.702, 1.724], [-6.702, 6.702, 1.724], [2.234, 2.234, 1.724], [2.234, 6.702, 1.724], [0.0, 6.702, 3.447], [-4.468, 6.702, 3.447], [-4.468, 11.169, 3.447], [0.0, 2.234, 3.447], [0.0, 8.936, 4.912], [-4.468, 8.936, 4.912], [0.0, 0.0, 4.912], [0.0, 4.468, 4.912], [-2.234, 8.936, 6.376], [-6.702, 8.936, 6.376], [2.234, 4.468, 6.376], [-2.234, 4.468, 6.376], [-2.225, 6.702, 8.095], [-6.604, 6.705, 8.106], [2.237, 2.234, 8.098], [2.146, 6.698, 8.106], [-0.044, 2.248, 9.756], [-4.416, 11.148, 9.753], [-0.054, 6.653, 9.901], [-4.4, 6.745, 9.895], [0.009, 8.937, 11.284], [-4.467, 13.397, 11.153], [0.033, 4.383, 11.357], [-4.486, 9.011, 11.351], [-6.783, 9.149, 12.656], [2.324, 4.243, 12.67], [-2.312, 4.077, 12.861], [-2.14, 9.323, 12.857], [1.847, 6.147, 14.493], [-6.314, 7.251, 14.475], [2.227, 2.226, 14.757], [-1.265, 7.89, 15.098], [-3.205, 5.494, 15.099], [-0.533, 5.487, 15.159], [-3.935, 7.895, 15.134], [-0.161, 2.947, 15.225], [-4.326, 10.437, 15.206], [-0.004, 8.934, 17.147], [-7.738, 9.986, 16.854], [3.233, 3.411, 16.866], [-3.016, 11.887, 16.912], [-1.476, 1.505, 16.96], [-1.828, 4.188, 17.145], [-2.648, 9.205, 17.108], [0.465, 6.399, 17.359], [-4.955, 6.992, 17.326], [-3.724, 8.192, 19.259], [-6.739, 11.183, 19.009], [-0.769, 5.207, 19.318], [-3.357, 5.538, 19.31], [-6.376, 8.599, 19.091], [-0.4, 2.599, 19.131], [1.875, 4.841, 19.168], [-1.123, 7.84, 19.305], [-4.144, 10.794, 19.058], [-3.027, 11.93, 21.167], [2.969, 5.962, 21.311], [-0.002, 8.904, 21.455], [-2.578, 9.352, 21.312], [3.292, 3.329, 21.194], [0.336, 6.288, 21.431], [-1.854, 4.098, 21.439], [-4.88, 7.051, 21.311], [-7.831, 10.08, 21.183], [-6.728, 11.162, 23.31], [-0.748, 5.19, 23.609], [-3.736, 8.205, 23.365], [-6.389, 8.575, 23.31], [-0.402, 2.591, 23.497], [-3.335, 5.552, 23.534], [-1.131, 7.79, 23.568], [-4.093, 10.806, 23.316], [1.848, 4.87, 23.456]]}}], "notes_on_the_results": {"notes": ["in cells 1 and 2 the two interfaces together are rich in the semiconductor's anions, as the search could choose among a face's endings and add atoms; a real contact with fewer to draw on could have another barrier", "the search could add or remove atoms at the chemical potentials given, as if from a reservoir, and the interface energy includes what that gained; had the two crystals been their only source, with pure elements left over or the alloy's proportions shifted, the same cells would give 0.85 J/m², or less if those elements reacted in turn", "along (001) this ordered alloy is a stack of pure planes, and the search tried only three of each face's four endings, so which parent compound's layer meets the contact, and a surplus of up to a plane, may come from that limit or from only a slight preference"]}, "run_times": ["structure search with the learned potential PET-MAD, 2 runs (60 to 131 atoms): 557 to 603 s each on 16 vCPUs (AMD EPYC).", "r²SCAN relaxation in our DFT code, 2 runs (60 to 131 atoms): 78 to 346 s each on 16 vCPUs (AMD EPYC, Intel Xeon).", "r²SCAN single point in our DFT code (60 atoms): 115 s on 16 vCPUs (AMD EPYC).", "r²SCAN single point in our DFT code (131 atoms): 224 s on 16 vCPUs (AMD EPYC)."]}